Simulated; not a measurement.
{"formula": "Tl3Cr2ZrSe6", "space_group": "C2/m", "property": "magnetic ground state among collinear orders", "method": {"name": "r²SCAN+rVV10", "program": "dft", "known_error": "On metals of V to Ni other than oxides and halides in our tests, it told rightly whether a magnet has a net moment or is an antiferromagnet in 82 of 96, made strong magnets' net moments 14% too large on average, and gave moments to 13 of 22 that have no magnetic order. Its competing phases and elements may have used any of our builds. Put on one zero, their energies agreed within 0.13 meV per atom in nine of ten, but about one magnetic run in fifty ended in another state."}, "notes": ["The moments are spins alone, and a site's is that within a sphere whose radius is about 0.4 of its atom's shortest bond.", "A label such as Tl1 counts that element's sites, in the structure's order.", "The values with spin–orbit coupling rest on a further run, with no atom moved and the spins started along c. All the others leave it out.", "The polarisation is averaged over about 0.1 eV.", "Moments that are too large can reverse the polarisation's sign, as they do in iron.", "In our tests, without rVV10, r²SCAN made most magnetic metals' net moments too large, a few by over half. A weak moment can be several times too large, and even a large one may not be real.", "Without a U, r²SCAN+rVV10 can turn an insulating sulfide or selenide with moments into a metal, as r²SCAN did GaV₄S₈ in our tests, though most such metals had no gap in HSE06 either."], "caution": "Some of these results are doubtful; see the notes after them.", "structure": {"cell": {"a": 6.508, "b": 11.274, "c": 8.247, "beta": 105.31}, "sites": [["Tl", "2a", 0, 0, 0], ["Tl", "4g", 0, 0.3355, 0], ["Cr", "4h", 0, 0.1664, 0.5], ["Zr", "2d", 0, 0.5, 0.5], ["Se", "4i", 0.2146, 0, 0.6833], ["Se", "8j", 0.235, 0.3263, 0.6847]], "relaxed_in": "r²SCAN+rVV10", "starting_structure": "a calculated one from the Alexandria database"}, "values": {"magnetic_order": "ferromagnetic", "kind_of_order_is_decided_in_this_method": true, "net_moment_μB_per_formula_unit": 7.0, "magnetisation_T": 0.28, "site_moments_μB": {"Tl1": 0.06, "Tl2": 0.06, "Cr": 3.12, "Zr": 0.06, "Se1": -0.06, "Se2": -0.06}, "spin_polarisation_at_fermi_level_percent": 88, "with_spin_orbit": {"sizes_of_spin_moments_μB": {"Cr": 3.11}, "net_spin_moment_μB_per_formula_unit": 6.95}, "without_it_on_the_same_k_points": {"sizes_of_spin_moments_μB": {"Cr": 3.12}, "net_spin_moment_μB_per_formula_unit": 6.99}, "list_of_orders": [{"order": "parallel spins", "energy_meV_per_magnetic_atom": 0}, {"order": "spins opposed in none of the Cr–Cr pairs at 3.75 Å and half at 8.27 Å", "energy_meV_per_magnetic_atom": 21}, {"order": "spins opposed in 1/3 of the Cr–Cr pairs at 3.75 Å and all at 8.27 Å", "energy_meV_per_magnetic_atom": 37}, {"order": "spins opposed in 1/3 of the Cr–Cr pairs at 3.75 Å and none at 8.27 Å", "energy_meV_per_magnetic_atom": 38}, {"order": "spins opposed in all of the Cr–Cr pairs at 3.75 Å and none at 8.27 Å", "energy_meV_per_magnetic_atom": 73}]}, "ground_state": {"method": "r²SCAN+rVV10", "program": "dft", "energy_above_hull_meV_per_atom": 18}, "notes_on_the_results": {"notes": ["By their coarse meshes of k-points, the list's energies can be several meV off.", "This is the lowest state found from 13 collinear starts. The list's distances and energies, per Cr, are from rougher runs with fewer k-points, on the structure relaxed from parallel spins. With the two compared states relaxed and with the full k-points, the best other state of short period (spins opposed in 1/3 of the pairs at 3.75 Å and all at 8.27 Å) lies 34 meV per Cr higher. An order that turns over less often, as with two layers up and two down, or unevenly, as with one spin in four, lies closer to parallel spins, at +21 meV per Cr with the full k-points, but isn't counted as the best other state. The list leaves out further states, from +45 up.", "The minority spin has a gap of 0.69 eV, with the Fermi level within 0.05 eV of its upper edge."]}}